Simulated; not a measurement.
{"formula": "PrRu4B4", "space_group": "I4_1/acd", "property": "Mössbauer parameters", "of": {"nucleus": "99Ru"}, "method": {"name": "r²SCAN", "program": "our DFT code", "known_error": "In our tests its isomer shifts missed 11 measured ones by 0.06 mm/s on average, of a range of 1.9."}, "notes": ["The parameters are for atoms at rest. Velocities are for the γ ray of 89.4 keV. The coupling is eQVzz, for the excited level's tabulated quadrupole moment Q of +231 mb (Stone, IAEA, INDC(NDS)-0833, 2021).", "The isomer shift is against Ru metal, from the density at the nucleus by a straight line that is fitted to the measured shifts of 11 sites. Four of those are complex ions, which we calculated in salts of our own choice. We haven't compared this nucleus's calculated couplings with measured ones. Any hyperfine field from the 4f moments of Pr is left out.", "The remaining notes are on the crystal's structure and ground state.", "A real form can lie above another if it is made at high pressure or temperature. DFT can also misrank two forms, as r²SCAN puts rutile above anatase, and hcp Co above bcc.", "Pr is calculated as trivalent, with its 4f electrons held in the core, so their moment and levels are left out. Its PAW file is pslibrary's, regenerated with an added f projector that was set by agreement with VASP."], "caution": "The crystal's structure or ground state is in some doubt; see the notes after the results.", "structure": {"origin_choice": 2, "cell": {"a": 7.531, "c": 15.107}, "sites": [["Pr", "8b", 0, 0.25, 0.125], ["Ru", "32g", 0.1154, 0.1055, 0.4364], ["B", "32g", 0.1445, 0.0839, 0.2935]], "relaxed_in": "r²SCAN", "starting_structure": "a calculated one from the Materials Project"}, "values": {"sites": {"Ru": {"isomer_shift_mm_per_s": -0.24, "quadrupole_coupling_mm_per_s": -0.44, "Vzz_1e21_V_per_m2": -5.67, "asymmetry": 0.8, "Vzz_axis": "at 75° to its shortest bond (to B)"}}}, "ground_state": {"method": "r²SCAN", "program": "our DFT code", "energy_above_hull_meV_per_atom": 49, "magnetic_order_without_4f_moments": "none"}, "notes_on_the_results": {"notes": ["By Löwdin's projections, Ru's d orbitals hold 7.21 electrons, and dxy + dx²−y² − (dxz + dyz)/2 − dz² is +0.11, with z along the axis of Vzz. These counts move charge from anions to cations, so they compare only between sites with like neighbours, and to about 0.03 electron. A positive imbalance makes Vzz more positive, but uneven p orbitals, which aren't counted, often outweigh it.", "The remaining notes are on the crystal's structure and ground state.", "Another structure of this formula, one built by analogy with a form of LaRu₄B₄, in space group P4_2/n, lies 48 meV per atom below the crystal."]}, "run_times": {"this_property": ["Our DFT code, r²SCAN single point with electric field gradients, 2 runs (36 atoms): 21 s (147 k-points) and 26 s (245 k-points) on 16 vCPUs (Intel Xeon).", "Our DFT code, r²SCAN single point (36 atoms, 200 k-points): 37 s on 16 vCPUs (Intel Xeon).", "Together these used 22 vCPU-minutes."]}}